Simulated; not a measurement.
{"formula": "Hf2N", "space_group": "Pnnm", "property": "surface energy and work function", "of": {"face": "(1 0 0)", "termination": "half a plane of N, with Hf at 1.20 Å beneath it as cut"}, "method": {"name": "r²SCAN on a slab", "program": "dft", "known_error": "In our r²SCAN tests, work functions were 0.2 eV too low on average and up to 0.7 (37 faces of 16 crystals), and five elements' mean surface energies within 21% of measurement; compounds' are untested."}, "notes": ["The surface stress is rough: in our test on one face of a metal, it went from 0.8 to 1.9 N/m with the mesh and the thickness.", "The cut leaves half of one plane on each side, and a face that ends in a whole plane can have very different values.", "The cut breaks 33.8 Hf–Hf (3.09 to 3.40 Å) and 16.9 Hf–N (2.23 to 2.25 Å) bonds per nm², for the two new faces together.", "The slab is bare and stoichiometric. A learned potential (PET-OMat) chose its cut and starting positions, from which r²SCAN relaxed it. A reconstruction may have been missed, and no other thickness was tried.", "The values leave out spin–orbit coupling."], "values": {"surface_energy_J_per_m2": 2.53, "work_function_eV": 4.67, "tensile_surface_stress_averaged_over_directions_N_per_m": 1.1, "outer_atoms_move_out_from_slab_middle_A": {"N": -0.31}}, "structure": {"cell": {"a": 5.185, "b": 5.489, "c": 3.229}, "sites": [["Hf", "4g", 0.2689, 0.3227, 0], ["N", "2a", 0, 0, 0]], "relaxed_in": "r²SCAN", "starting_structure": "a calculated one from the Open Quantum Materials Database", "slab": {"atoms": 36, "thickness_A": 15.6, "surface_cell": {"a": 6.37, "b": 6.37, "gamma": 60.9}}}, "ground_state": {"method": "r²SCAN", "program": "dft", "energy_above_hull_meV_per_atom": 5, "magnetic_order": "none"}, "notes_on_the_results": {"notes": ["Another cut of this face gives 2.87 J/m²."]}, "run_times": {"this_property": ["The learned potential PET-OMat, first guess at the structure, which DFT may not use (6 atoms): 13 s on 4 vCPUs (AMD EPYC).", "The learned potential PET-OMat, screening and relaxations of candidate slabs, 4 runs (at most 112 atoms): from 25 s (1 face) to 3.1 min (14 faces) on 16 vCPUs, summing to 5.1 min.", "r²SCAN relaxation in a fixed cell, 5 runs (cell with vacuum): from 29 s (18 atoms, 84 k-points, 6 steps) to 70 s (36 atoms, 42 k-points, 7 steps) on 16 vCPUs, summing to 3.5 min.", "r²SCAN single point, 10 runs: from 10 s (12 atoms, 1,053 k-points) to 2.1 min (36 atoms, 81 k-points, cell with vacuum) on 16 vCPUs, summing to 7.6 min.", "Together these used 4.3 vCPU-hours.", "These runs were for 5 cuts of its faces together."]}}